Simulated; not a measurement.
{"formula": "Sr3Al2O5Cl2", "space_group": "P2_12_12_1", "property": "effective masses", "method": {"name": "r²SCAN without spin–orbit coupling or phonons, as the bare bands' conductivity masses, averaged over each edge's carriers at 300 K", "program": "The DFT code and BoltzTraP2 26.3.1", "known_error": "We have no test on bands as narrow as its holes', whose masses depend strongly on the functional, and whose real carriers often hop as small polarons, while in our tests the electrons' masses of 12 semiconductors were 8% off HSE06's."}, "notes": ["A carrier's mass is the harmonic mean over directions.", "The distance to the next band is the least at one k-point, among the states within 0.1 eV of the edge.", "A density-of-states mass gives the effective density of states at 300 K, and can lie under the conductivity mass where a band isn't parabolic.", "The remaining notes are on the crystal's structure and ground state.", "The gap in r²SCAN is typically 20 to 30% too narrow, by our tests."], "values": {"electron_mass_mₑ": 0.42, "electron_masses_by_direction_mₑ": {"along a": 0.41, "along c": 0.42, "along b": 0.42}, "electron_density_of_states_mass_mₑ": 0.41, "effective_density_of_conduction_states_at_300_K_per_cm3": 6.6e+18, "conduction_bottom_at": "Γ", "distance_to_the_next_conduction_band_eV": 1.05, "hole_mass_mₑ": 17, "hole_masses_by_direction_mₑ": {"along c": 13, "along b": 17, "along a": 26}, "hole_density_of_states_mass_mₑ": 12, "effective_density_of_valence_states_at_300_K_per_cm3": 1.1e+21, "valence_top_at": "Γ", "distance_to_the_next_valence_band_eV": 0.0}, "structure": {"cell": {"a": 9.423, "b": 9.415, "c": 9.426}, "sites": [["Sr", "4a", -0.0027, 0.2377, 0.4111], ["Sr", "4a", 0.0889, 0.9815, 0.7481], ["Sr", "4a", 0.2369, 0.5888, 0.4888], ["Al", "4a", 0.0984, 0.0929, 0.1004], ["Al", "4a", 0.0956, 0.8988, 0.4064], ["O", "4a", 0.0016, 0.9797, 0.9925], ["O", "4a", 0.0196, 0.4972, 0.9894], ["O", "4a", 0.0161, 0.7361, 0.3569], ["O", "4a", 0.1429, 1.0073, 0.2614], ["O", "4a", 0.2445, 0.8563, 0.5126], ["Cl", "4a", 0.1831, 0.2883, 0.6882], ["Cl", "4a", 0.2047, 0.6764, 0.8008]], "relaxed_in": "r²SCAN", "starting_structure": "a measured one from the Crystallography Open Database"}, "ground_state": {"method": "r²SCAN", "program": "dft", "energy_above_hull_meV_per_atom": 0, "magnetic_order": "none"}, "run_times": {"this_property": ["r²SCAN single point with band energies, 5 runs (48 atoms, 3×3×3 k-mesh): from 43 s (bands at 26 k-points) to 4.9 min (bands at 320 k-points) on 16 vCPUs (AMD EPYC), summing to 14 min.", "BoltzTraP2, band interpolation and Boltzmann transport (48 atoms, 19 bands, 179 irreducible k-points): 6 s on 4 vCPUs (AMD EPYC).", "Together these used 3.7 vCPU-hours."]}}